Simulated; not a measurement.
{"formula": "AgCrZrS4", "space_group": "P2", "property": "effective masses", "method": {"name": "r²SCAN without spin–orbit coupling or phonons, as the bare bands' conductivity masses, averaged over each edge's carriers at 300 K", "program": "The DFT code and BoltzTraP2 26.3.1", "known_error": "We have no test on magnets, whose masses depend strongly on the functional."}, "notes": ["A carrier's mass is the harmonic mean over directions.", "The distance to the next band is the least at one k-point, among the states within 0.1 eV of the edge.", "The moments are held in their order, which a real crystal may have lost at 300 K. Another order, even of nearly the same energy, can halve or double a heavy mass.", "The remaining notes are on the crystal's structure and ground state.", "r²SCAN can choose the wrong magnetic order, or give one to a crystal that really has none."], "caution": "The crystal's structure or ground state is in some doubt; see the notes after the results.", "structure": {"cell": {"a": 6.195, "b": 7.175, "c": 6.522, "beta": 95.22}, "sites": [["Ag", "1a", 0, 0, 0], ["Ag", "1a", 0, 0.4361, 0], ["Cr", "1b", 0, 0.0223, 0.5], ["Cr", "1d", 0.5, 0.2767, 0.5], ["Zr", "1b", 0, 0.5117, 0.5], ["Zr", "1d", 0.5, 0.7869, 0.5], ["S", "2e", 0.1789, 0.7804, 0.7224], ["S", "2e", 0.1982, 0.2585, 0.7137], ["S", "2e", 0.3048, 0.0393, 0.2905], ["S", "2e", 0.3225, 0.517, 0.2795]], "relaxed_in": "r²SCAN", "starting_structure": "a calculated one from the Alexandria database"}, "values": {"electron_mass_mₑ": 1.1, "electron_masses_by_direction_mₑ": {"along b": 0.58, "at 18° from the normal to the ab plane": 1.9, "at 18° from a": 2.0}, "electron_density_of_states_mass_mₑ": 1.3, "effective_density_of_conduction_states_at_300_K_per_cm3": 3.6e+19, "distance_to_the_next_conduction_band_of_its_spin_eV": 0.12, "hole_mass_mₑ": 0.77, "hole_masses_by_direction_mₑ": {"at 20° from c": 0.53, "at 20° from the normal to the bc plane": 0.63, "along b": 2.3}, "hole_density_of_states_mass_mₑ": 1.3, "effective_density_of_valence_states_at_300_K_per_cm3": 3.9e+19, "distance_to_the_next_valence_band_of_its_spin_eV": 0.23}, "ground_state": {"method": "r²SCAN", "program": "dft", "energy_above_hull_meV_per_atom": 28, "magnetic_order": "antiferromagnetic"}, "notes_on_the_results": {"notes": ["The magnetic cell is twice as large as the crystal's primitive cell. That folds the bands, so the next band can be the same one, brought from another wavevector.", "The remaining notes are on the crystal's structure and ground state.", "Another structure of this formula, one from the Materials Project in space group Imma, lies 22 meV per atom below the crystal.", "Without a U, the gap in r²SCAN of a compound with moments on an open d shell can be several times too narrow."]}, "run_times": {"this_property": ["r²SCAN single point with band energies, 9 runs (28 atoms, 72 k-points, spin-polarised): from 37 s (bands at 1 k-point) to 7.6 min (bands at 259 k-points) on 16 vCPUs, summing to 37 min.", "BoltzTraP2, band interpolation and Boltzmann transport (28 atoms, 16 bands, 611 irreducible k-points): 28 s on 4 vCPUs (AMD EPYC).", "Together these used 9.9 vCPU-hours."]}}